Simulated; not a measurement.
{"formula": "Mn2O(PO4)", "space_group": "Pnma", "property": "relaxed structure and formation energy", "method": {"name": "r²SCAN+U (U = 1.7 eV on Mn)", "program": "dft", "known_error": "On oxides and halides with a U in our tests, it missed measured formation enthalpies by 0.03 eV per atom and volumes by 1% on average. Its competing phases and elements may have used one too. Put on one zero, their energies agreed within 0.13 meV per atom in nine of ten, but about one magnetic run in fifty ended in another state."}, "notes": ["A learned potential took the relaxation's first steps, and DFT finished it. No distortion of lower symmetry was looked for, except any that an order of spins or orbitals brings, so the crystal may be unstable against one.", "The hull is built from a list of measured and predicted phases of these elements, in the same method. Most of those were relaxed by a learned potential and then loosely by DFT, which in a few left the potential's cell as it was.", "The energies of the metals with a U, and of O₂, F₂ and Cl₂, each have a shift that is fitted to measured formation enthalpies.", "A label such as Mn1 counts that element's sites, in the structure's order.", "The formation energy is relative to Mn's fitted energy, black P (measured enthalpies usually start from red P or else from white P, which lies higher) and O₂'s fitted energy.", "In our tests on oxides, the gap in r²SCAN with a U missed measured ones by 0.5 eV on average, and was about as often too wide as too narrow.", "r²SCAN+U can choose the wrong magnetic order, or give one to a crystal that really has none."], "caution": "Some of these results are doubtful; see the notes after them.", "values": {"formation_energy_eV_per_atom": -2.324, "energy_above_hull_meV_per_atom": 1, "band_gap_eV": 0.82, "gap_is_direct": false, "least_direct_gap_eV": 0.86, "density_g_per_cm3": 3.87, "volume_Å3_per_atom": 11.85, "magnetic_order": "ferromagnetic", "kind_of_order_is_decided_in_this_method": false, "net_moment_μB_per_formula_unit": 9.0, "dimensions_of_bonding": 3, "is_polar": false, "nearest_neighbours_Å": {"P–O": 1.5, "Mn–O": 1.93}, "neighbours": {"Mn1": "6 O (2 at 1.93, 2 at 1.99 and 2 at 2.22 Å) [MnO₆ octahedron, uneven bonds, angles 76 to 104°]", "Mn2": "5 O (1 at 2.00, 3 at 2.09 and 1 at 2.46 Å) [distorted MnO₅ square pyramid]", "P": "4 O (1 at 1.50, 1 at 1.53 and 2 at 1.56 Å)", "O1": "1 P at 1.50 Å and 1 Mn at 2.00 Å (P–O–Mn 156°)", "O2 and O4": "1 P at 1.53 to 1.56 Å and 2 Mn at 1.99 to 2.22 Å", "O3": "4 Mn (2 at 1.93, 1 at 2.09 and 1 at 2.46 Å)"}, "shortest_distances_of_other_pairs_Å": {"Mn–Mn": 3.17}, "lowest_mixture_of_other_formulas": [{"formula": "Mn2P2O7", "space_group": "C2/m", "share_of_atoms": 0.458, "formation_energy_eV_per_atom": -2.459}, {"formula": "Mn7O8(PO4)", "space_group": "I4_1/acd", "share_of_atoms": 0.417, "formation_energy_eV_per_atom": -2.173, "structure_is_by_analogy": true}, {"formula": "MnPO4", "space_group": "P2_1/c", "share_of_atoms": 0.125, "formation_energy_eV_per_atom": -2.34, "structure_is_by_analogy": true}], "energy_above_that_mixture_meV_per_atom": 1}, "structure": {"cell": {"a": 7.651, "b": 6.343, "c": 7.815}, "sites": [["Mn", "4a", 0, 0, 0], ["Mn", "4c", 0.1436, 0.25, 0.3234], ["P", "4c", 0.3647, 0.25, 0.8336], ["O", "4c", 0.0195, 0.25, 0.5483], ["O", "4c", 0.1906, 0.25, 0.9306], ["O", "4c", 0.408, 0.25, 0.391], ["O", "8d", 0.1322, 0.5519, 0.2154]], "relaxed_in": "r²SCAN+U (U = 1.7 eV on Mn)", "before_relaxation": {"source": "a calculated one from the Materials Project", "space_group": "Pnma", "cell": {"a": 7.602, "b": 6.332, "c": 7.788}, "sites": [["Mn", "4a", 0, 0, 0], ["Mn", "4c", 0.1447, 0.25, 0.3204], ["P", "4c", 0.366, 0.25, 0.8362], ["O", "4c", 0.0209, 0.25, 0.5448], ["O", "4c", 0.1908, 0.25, 0.9329], ["O", "4c", 0.4059, 0.25, 0.3904], ["O", "8d", 0.1304, 0.5523, 0.2177]]}}, "notes_on_the_results": {"notes": ["Through its 6 O, Mn1 shares edges with 4 Mn, and corners with 2 Mn (Mn–O–Mn 118°) and 4 P. Through its 5 O, Mn2 shares edges with 2 Mn, and corners with 4 Mn (Mn–O–Mn 118 to 122°) and 3 P. Through its 4 O, P shares corners with 7 Mn.", "Another structure of this formula, one from the Materials Project in space group P-1, is level with the crystal, and its volume is about 5% smaller.", "The magnetic order is undecided, since the lowest states are too close to rank with confidence.", "The gap depends on the order: in r²SCAN+U and on the same k-points, another state, with a net moment of 4.0 μB per formula unit, has a gap that is 0.35 eV wider.", "Occupations of the d shells' natural orbitals, out of 1 for each spin, with U = 1.7 eV on Mn: Mn1, majority 1.00 × 2, 0.99 × 2, 0.51 and minority 0.22, 0.12, 0.08, 0.05, 0.04; Mn2, majority 1.00, 0.99 × 3, 0.97 and minority 0.08, 0.07, 0.04, 0.03 × 2.", "The electrons with a U may settle in several states, and this is the lowest that a search found in this cell.", "The band gap is indirect, from a point near k = (0, 0.33, 0) to the zone-boundary point k = (0, 0.5, 0.5). Both edges of the gap belong to the majority spin. The least direct gap within one spin lies at the zone-boundary point k = (0, 0.5, 0.5). Here k is in the reciprocal axes of the conventional cell."]}, "run_times": {"relaxation_and_ground_state": ["The learned potential PET-OMat, first guess at the structure, which DFT may not use (32 atoms): 9 s on 4 vCPUs (Intel Xeon).", "r²SCAN+U single point, 48 runs (spin-polarised): from 12 s (32 atoms, 48 k-points, light settings) to 66 s (64 atoms, 48 k-points) on 16 vCPUs, summing to 21 min.", "r²SCAN+U single point, 2 runs (32 atoms, 3×3×3 k-mesh, spin-polarised, light settings): 21 to 22 s each on 4 vCPUs (AMD EPYC).", "r²SCAN+U search for the lowest filling of the orbitals, 2 runs (32 atoms, 8 k-points, spin-polarised, light settings): 25 to 42 s each on 4 vCPUs (AMD EPYC).", "r²SCAN+U relaxation, 4 runs (spin-polarised): from 35 s (32 atoms, 54 k-points, 7 steps) to 2.3 min (64 atoms, 24 k-points, 7 steps) on 16 vCPUs (AMD EPYC), summing to 4.7 min.", "r²SCAN+U single point with band energies, 2 runs (32 atoms, 96 k-points, spin-polarised): 34 s (bands at 31 k-points) and 50 s (bands at 94 k-points) on 16 vCPUs (AMD EPYC).", "Together these used 7.3 vCPU-hours."]}}